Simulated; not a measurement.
{"formula": "ScMg2ZrCu2Au2", "space_group": "P-4m2", "property": "electric field gradients and quadrupole couplings", "method": {"name": "r²SCAN", "program": "dft", "known_error": "These runs use's own PAW data, which differ from the ground state's."}, "notes": ["The gradients are for atoms at rest. Vzz is the tensor's principal value of largest size. A coupling is the size of eQVzz/h, for the isotope's tabulated quadrupole moment Q (Stone, IAEA, INDC(NDS)-0833, 2021). A site's number counts its element's sites in the structure's order.", "Spin–orbit coupling is left out, which can move the gradients at and beside Au. In our tests it moved some heavy elements' by next to nothing, and Bi's in Bi₂Se₃ by over half."], "structure": {"cell": {"a": 4.619, "c": 6.508}, "sites": [["Sc", "1a", 0, 0, 0], ["Mg", "1b", 0.5, 0.5, 0], ["Mg", "1d", 0, 0, 0.5], ["Zr", "1c", 0.5, 0.5, 0.5], ["Cu", "2g", 0, 0.5, 0.2557], ["Au", "2g", 0, 0.5, 0.7487]], "relaxed_in": "r²SCAN", "starting_structure": "a calculated one from the Open Quantum Materials Database"}, "values": {"sites": {"Sc": {"Vzz_1e21_V_per_m2": 0.23, "asymmetry": 0.0, "isotope": "45Sc", "quadrupole_coupling_size_MHz": 1.21, "highest_NQR_line_MHz": 0.26}, "Mg1": {"Vzz_1e21_V_per_m2": -0.6, "asymmetry": 0.0, "isotope": "25Mg", "quadrupole_coupling_size_MHz": 2.9, "highest_NQR_line_MHz": 0.871}, "Mg2": {"Vzz_1e21_V_per_m2": 0.56, "asymmetry": 0.0, "isotope": "25Mg", "quadrupole_coupling_size_MHz": 2.67, "highest_NQR_line_MHz": 0.801}, "Zr": {"Vzz_1e21_V_per_m2": -0.9, "asymmetry": 0.0, "isotope": "91Zr", "quadrupole_coupling_size_MHz": 3.85, "highest_NQR_line_MHz": 1.16}, "Cu": {"Vzz_1e21_V_per_m2": -0.31, "asymmetry": 0.27, "isotope": "63Cu", "quadrupole_coupling_size_MHz": 1.67, "highest_NQR_line_MHz": 0.844}, "Au": {"Vzz_1e21_V_per_m2": -3.75, "asymmetry": 0.56, "Vzz_axis": "at right angles to c", "isotope": "197Au", "quadrupole_coupling_size_MHz": 49.6, "highest_NQR_line_MHz": 26.1}}}, "ground_state": {"method": "r²SCAN", "program": "dft", "energy_above_hull_meV_per_atom": 29, "magnetic_order": "none"}, "notes_on_the_results": {"notes": ["By Löwdin's projections in the DFT code, Au's d orbitals hold 9.63 electrons, and dxy + dx²−y² − (dxz + dyz)/2 − dz² is +0.02, with z along the axis of Vzz. These counts move charge from anions to cations, so they compare only between sites with like neighbours, and to about 0.03 electron. A positive imbalance makes Vzz more positive, but uneven p orbitals, which aren't counted, often outweigh it.", "The gradient at Au is less sure than the known error says. Those of linear gold(I) were 11 to 38% too small, and those of square-planar gold(III) up to 1.9 mm/s off, most of all where the measured one is near zero.", "At Sc, Mg1, Mg2, Zr and Cu, a coarser mesh of k-points may change the gradient by up to a quarter, or by 0.04 × 10²¹ V/m² where it is small."]}, "run_times": {"this_property": ["r²SCAN single point with electric field gradients (8 atoms, 2,916 k-points): 4.5 min on 4 vCPUs (Intel Xeon).", "r²SCAN single point with electric field gradients on a coarser k-mesh as a check (8 atoms, 1,372 k-points): 1.7 min on 4 vCPUs (Intel Xeon).", "r²SCAN single point (8 atoms, 640 k-points): 39 s on 4 vCPUs (AMD EPYC).", "Together these used 27 vCPU-minutes."]}}